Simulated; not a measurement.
{"formula": "TiTaC2", "space_group": "P4/mmm", "property": "vacancy", "of": {"defect": "Ta vacancy", "ends_as": "Ti on Ta's site beside a vacancy of Ti", "charge": 0}, "method": {"name": "r²SCAN supercell, relaxed in a fixed cell", "program": "dft", "known_error": "In 25 pure metals the vacancy's energy was 0.3 eV from the measured one on average and up to 1.1 eV off; no alloy or metallic compound was checked, and of magnetic compounds only two oxides, whose O vacancies were 0.3 and 0.9 eV too high."}, "notes": ["It is in a supercell of 68 atoms that repeats every 9.3 Å.", "In the compound the chemical potential of Ta is at most its element's, and wherever it is lower, the vacancy costs less by as much.", "The values leave out spin–orbit coupling."], "values": {"formation_energy_with_its_atom_put_in_its_element_eV": 5.65, "the_same_with_no_atom_moved_eV": 6.92, "element_as": "bcc Ta (space group Im-3m)", "change_of_net_moment_muB": 0.0}, "structure": {"cell": {"a": 3.115, "c": 4.391}, "sites": [["Ti", "1a", 0, 0, 0], ["Ta", "1d", 0.5, 0.5, 0.5], ["C", "1b", 0, 0, 0.5], ["C", "1c", 0.5, 0.5, 0]], "relaxed_in": "r²SCAN", "starting_structure": "an ordered model of a disordered alloy, made by putting other elements into a structure from the Materials Project or the Crystallography Open Database and relaxing it with the learned potential PET-OMat"}, "ground_state": {"method": "r²SCAN", "program": "dft", "energy_above_hull_meV_per_atom": 0, "magnetic_order": "none"}, "notes_on_the_results": {"notes": ["Relaxing moves the nearest atoms: 6 C by 0.01 Å inwards on average. One Ti atom moves into the empty site and leaves its own, so the defect is an antisite beside a vacancy of Ti. The distances that shorten by 0.4 Å or more, to under 3.6 Å, are 2 C–Ti from 3.81 to 2.18 Å, 2 Ta–Ti from 5.39 to 3.12 Å, 2 C–Ti from 4.92 to 2.24 Å, 2 Ti–Ti from 5.38 to 3.09 Å, 2 Ti–Ti from 4.40 to 3.12 Å and 1 Ti–Ti from 6.22 to 3.15 Å.", "The final run's finer k-points raised the vacancy's energy by 0.09 eV, which is included. A learned potential (PET-OMat) gave DFT its first guess, and found no other low minimum by pushing the atoms around this vacancy. Two further starting structures for DFT had two opposite C inside the vacancy as a dimer, which published calculations find lowest in rock-salt carbides of Ti, Zr, Hf and V, though not of Nb or Ta (Smirnova et al., arXiv:2310.04841). Those gave no lower form. The potential also relaxed nearby atoms of other elements into the empty site. Only its lowest result was a further starting structure for DFT, with one Ti moved in from 3.1 Å away. That led to the lowest form. No run began with a new bond between the anions around the site that the Ti left, which might lower the form with the moved Ti. A form with the site still empty could persist behind a barrier, which wasn't calculated. Such a search can miss a still lower form. Also relaxed: the same site from its first guess, 0.45 eV higher (its largest move is Ta's 0.09 Å); the same site from a starting structure with a dimer, 2.59 eV higher (its largest move is C's 2.31 Å and its shortest new contact is C–C at 1.50 Å). Part of that comparison is only on the relaxation's coarser k-points."]}, "run_times": {"this_property": ["The learned potential PET-OMat, relaxations of a supercell with a vacancy (67 atoms, 1 defect position): 27 s on 16 vCPUs (Intel Xeon).", "r²SCAN relaxation in a fixed cell, 5 runs (3×3×3 k-mesh): from 25 s (67 atoms, 5 steps) to 2.4 min (68 atoms, 5 steps) on 16 vCPUs, summing to 6.2 min.", "r²SCAN single point, 10 runs: from 14 s (4 atoms, 3,570 k-points) to 6.0 min (67 atoms, 210 k-points) on 16 vCPUs, summing to 15 min.", "r²SCAN single point, 3 runs: from 9 s (4 atoms, 459 k-points) to 15 min (67 atoms, 3×3×3 k-mesh, spin-polarised) on 4 vCPUs, summing to 21 min.", "Together these used 7.1 vCPU-hours.", "Its runs, timed or not, include those on the perfect crystal, but not any shared ones behind its element's energy.", "Besides those, the learned potential PET-OMat, relaxations with an atom of another element moved into the empty site: 6 min on 16 vCPUs (AMD EPYC), for 64 vacancies at once."]}}